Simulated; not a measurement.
{"formula": "Cs2Hg2I4Br2·H2O", "space_group": "Pc", "property": "spin–orbit splittings at the band edges", "method": {"name": "r²SCAN with spin–orbit coupling", "program": "dft", "known_error": "In our tests on 11 semiconductors with no atom heavier than tellurium, r²SCAN's split-off energies were typically 5% under the measured ones (in Carrier and Wei, arXiv:cond-mat/0403409), while its gaps are usually too narrow, and its spin splittings have had only one test against measurement (Sakano et al., arXiv:1205.3005)."}, "notes": ["The bands, and so the gap, were made self-consistent with spin–orbit coupling, with no atom moved.", "Coordinates of k are in the reciprocal axes of the conventional cell.", "The remaining notes are on the crystal's structure and ground state.", "The gap in r²SCAN+rVV10 is typically 20 to 30% too narrow, by our tests.", "With spin–orbit coupling a gap in r²SCAN+rVV10 is usually too narrow, so it needn't be nearer the real one than the gap without."], "caution": "The crystal's structure or ground state is in some doubt; see the notes after the results.", "structure": {"cell": {"a": 7.374, "b": 13.279, "c": 8.786, "beta": 93.02}, "sites": [["Cs", "2a", 0, 0.1797, 0], ["Cs", "2a", 0.4647, 0.3009, 0.6386], ["Hg", "2a", 0.9228, 0.1375, 0.4939], ["Hg", "2a", 0.9187, 0.4383, 0.3486], ["O", "2a", 0.4304, 0.1882, 0.967], ["H", "2a", 0.4585, 0.1171, 0.9646], ["H", "2a", 0.4863, 0.2106, 0.0635], ["I", "2a", 0.2354, 0.0756, 0.3718], ["I", "2a", 0.2337, 0.4048, 0.2243], ["I", "2a", 0.6782, 0.448, 0.9866], ["I", "2a", 0.6975, 0.0338, 0.6775], ["Br", "2a", 0.7034, 0.2517, 0.2947], ["Br", "2a", 0.9871, 0.3159, 0.6544]], "relaxed_in": "r²SCAN+rVV10", "starting_structure": "a measured one from the Crystallography Open Database"}, "values": {"r²SCAN_gap_without_the_coupling_eV": 2.24, "r²SCAN_gap_with_the_coupling_eV": 2.03, "valence_top_at": "near k = (0, 0.08, 0)", "conduction_bottom_at": "Γ", "valence_spin_splitting_meV": 22, "valence_spin_splitting_coefficient_α_eV_Å": 0.29, "conduction_spin_splitting_meV": 0, "conduction_spin_splitting_coefficient_α_eV_Å": 0.08}, "ground_state": {"method": "r²SCAN+rVV10", "program": "dft", "energy_above_hull_meV_per_atom": 0, "magnetic_order": "none"}, "notes_on_the_results": {"notes": ["Without the coupling, neither edge is a threefold level that lies clear of the other bands, so no split-off energy is given.", "Spins at the valence edge: the band's two branches lie 22 meV apart. The edge lies 0.039 Å⁻¹ from Γ, where time reversal makes them meet, and 6.2 meV higher than the band there. Near Γ they part by 2αk, with a linear coefficient α of 0.29 eV Å along [0 1 0] and next to nothing across it. The spins keep mostly to one axis, along [3 0 −2]. Their component along it makes up 99% of their squared length, with each direction of k weighted by its splitting squared. Rashba's pattern makes up 58% of the spins' squared length, with the same weights.", "Spins at the conduction edge: the band's two branches lie within 1 meV of each other. Near Γ they part by 2αk, with a linear coefficient α of 0.08 eV Å roughly along [3 0 1], under 0.05 along [0 1 0], and next to nothing at right angles to both. The spins circle round the point at right angles to k, in Rashba's pattern. Their component along any one axis makes up at most 82% of their squared length, with each direction of k weighted by its splitting squared. Rashba's pattern makes up 89% of the spins' squared length, with the same weights.", "The remaining notes are on the crystal's structure and ground state.", "The ground state's band edges weren't searched for again with spin–orbit coupling, so its gap with that may be too wide."]}, "run_times": {"this_property": ["r²SCAN single point (26 atoms, 12 k-points): 24 s on 4 vCPUs (AMD EPYC).", "r²SCAN single point (26 atoms, 48 k-points): 29 s on 16 vCPUs (AMD EPYC).", "r²SCAN single point with band energies, 2 runs (26 atoms, 12 k-points): 17 s (bands at 5 k-points) and 42 s (bands at 56 k-points) on 16 vCPUs (AMD EPYC).", "r²SCAN+SOC single point with band energies (26 atoms, 12 k-points, with a search for the band edges over many further k-points): 4.8 min on 16 vCPUs (AMD EPYC).", "Together these used 1.7 vCPU-hours."]}}